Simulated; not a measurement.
{"formula": "Co2Fe3Cr(PO4)6", "space_group": "R3", "property": "band gap", "method": {"name": "HSE06, without phonons or spin–orbit coupling", "program": "dft", "known_error": "In our tests on 44 magnetic insulators of 3d metals, HSE06 missed the measured gap, mostly an edge of absorption, by 0.7 eV on average, and was usually too wide."}, "notes": ["The least direct gap is taken within one spin.", "HSE06's band edges were sought on its k-mesh, at points where the ground state's bands lie at or near their edges, and where its own levels pointed to a narrower gap. So a place that symmetry doesn't fix is usually taken from those bands, and is only rough.", "HSE06 can hold up moments and open a false gap in a compound that is really a metal, as many with one d electron or a mixed valence are.", "Coordinates of k are in the reciprocal axes of the conventional cell.", "The remaining notes are on the crystal's structure and ground state.", "r²SCAN+U can choose the wrong magnetic order, or give one to a crystal that really has none."], "values": {"band_gap_eV": 0.86, "gap_type": "indirect, but nearly direct", "valence_top_at": "near k = (0.2, −0.15, 1.08)", "conduction_bottom_at": "zone-boundary point k = (0.5, 0, 0.5)", "least_direct_gap_eV": 0.89, "least_direct_gap_at": "near k = (0.06, 0.2, 0.86)", "sizes_of_the_largest_moments_within_atomic_spheres_μB": {"Fe": 4.04, "Co": 3.15, "Cr": 1.66, "O": 0.13}}, "structure": {"cell": {"a": 8.524, "c": 20.438}, "sites": [["Co", "3a", 0, 0, -0.0011], ["Co", "3a", 0, 0, 0.4995], ["Fe", "3a", 0, 0, 0.1422], ["Fe", "3a", 0, 0, 0.3543], ["Fe", "3a", 0, 0, 0.6417], ["Cr", "3a", 0, 0, 0.8551], ["P", "9b", 0.0393, 0.6698, 0.914], ["P", "9b", 0.0411, 0.3726, 0.4147], ["O", "9b", -0.0081, 0.7964, 0.3097], ["O", "9b", 0.0083, 0.1903, 0.81], ["O", "9b", 0.0106, 0.8377, 0.9194], ["O", "9b", 0.0246, 0.1867, 0.4265], ["O", "9b", 0.1444, 0.6827, 0.8529], ["O", "9b", 0.1459, 0.4643, 0.3539], ["O", "9b", 0.1649, 0.6816, 0.2396], ["O", "9b", 0.1662, 0.4811, 0.7405]], "relaxed_in": "r²SCAN+U (U = 2.3 eV on Co, 2.5 eV on Fe and 1 eV on Cr)", "starting_structure": "a calculated one from the Materials Project"}, "ground_state": {"method": "r²SCAN+U", "program": "dft", "energy_above_hull_meV_per_atom": 41, "band_gap_eV": 0.22, "magnetic_order": "ferrimagnetic"}, "notes_on_the_results": {"notes": ["Both edges belong to the majority spin."]}, "run_times": {"this_property": ["HSE06 single point with band energies, 4 runs (36 atoms, 3×3×3 k-mesh, spin-polarised): from 4.9 min (bands at 9 k-points) to 6.1 min (bands at 15 k-points) on 32 vCPUs (AMD EPYC), summing to 22 min.", "PBEsol+U single point, 4 runs (36 atoms, 8 k-points, spin-polarised): 26 to 52 s each on 4 vCPUs (AMD EPYC), summing to 2.6 min.", "PBEsol+U search for the lowest filling of the orbitals (36 atoms, 8 k-points, spin-polarised, light settings): 12 min on 4 vCPUs (AMD EPYC).", "Together these used 13 vCPU-hours."]}}